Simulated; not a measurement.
{"formula": "HfZrO", "space_group": "P3m1", "property": "plasma frequency and Fermi velocity", "method": {"name": "r²SCAN", "program": "The DFT code and BoltzTraP2 26.3.1", "known_error": "In our tests on 28 metals, its plasma frequencies missed the measured ones by 13% in the median and were mostly too high, most of all in the magnets Fe and FeSn, at 1.7 and 2.6 times the measured."}, "notes": ["BoltzTraP2 interpolated the bands from 506 irreducible k-points. The sums over the Fermi surface are at 300 K, without spin–orbit coupling. The plasma frequency is Drude's, unscreened. All electrons are taken to have one mean free path λ, which isn't calculated. Correlations that make electrons heavier are left out."], "values": {"plasma_frequency_eV": 4.24, "rms_fermi_velocity_1e5_m_per_s": 6.72, "resistivity_times_mean_free_path_1e-16_ohm_m2": 18.8, "lowest_plasma_frequency_eV": 3.53, "highest_plasma_frequency_eV": 5.39, "resistivity_times_mean_free_path_along_best_axis_1e-16_ohm_m2": 12.8, "resistivity_times_mean_free_path_along_worst_axis_1e-16_ohm_m2": 24.5}, "structure": {"cell": {"a": 3.238, "c": 5.183}, "sites": [["Hf", "1a", 0, 0, 0], ["Zr", "1b", "1/3", "2/3", 0.4727], ["O", "1c", "2/3", "1/3", 0.7429]], "relaxed_in": "r²SCAN", "starting_structure": "a calculated one from the Alexandria database"}, "ground_state": {"method": "r²SCAN", "program": "dft", "energy_above_hull_meV_per_atom": 72, "magnetic_order": "none"}, "notes_on_the_results": {"notes": ["The plasma frequency is 3.53 eV in the ab plane and 5.39 along c, with a root mean square of 4.24. On their own k-mesh, these sums have 0.24 states per eV and atom at the Fermi level.", "The resistivity times λ is 24.5 × 10⁻¹⁶ Ω m² in the ab plane and 12.8 along c, with a harmonic mean of 18.8.", "The remaining notes are on the crystal's structure and ground state.", "Another structure of this formula, one from Alexandria in space group P2_1/c, lies 50 meV per atom below the crystal."]}, "run_times": {"this_property": ["r²SCAN single point with band energies, 3 runs (3 atoms, 1,125 k-points): from 12 s (bands at 184 k-points) to 15 s (bands at 320 k-points) on 4 vCPUs (AMD EPYC), summing to 42 s.", "BoltzTraP2, band interpolation and Boltzmann transport, 2 runs (3 atoms, 2 bands): 7 s (184 irreducible k-points) and 7 s (506 irreducible k-points) on 4 vCPUs (AMD EPYC).", "Together these used 3.7 vCPU-minutes."]}}